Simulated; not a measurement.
{"formula": "Cs2TlBr5", "space_group": "Pnma", "property": "electric field gradients and quadrupole couplings", "method": {"name": "r²SCAN+rVV10", "program": "dft", "known_error": "In our tests on 74 crystals, 83 quadrupole couplings of various elements lay typically 10% from the measured ones, and within 25% four times in five, though small ones can be far off."}, "notes": ["The gradients are for atoms at rest. Vzz is the tensor's principal value of largest size. A coupling is the size of eQVzz/h, for the isotope's tabulated quadrupole moment Q (Stone, IAEA, INDC(NDS)-0833, 2021). A site's number counts its element's sites in the structure's order.", "Spin–orbit coupling is left out, which can move the gradients at and beside Tl. In our tests it moved some heavy elements' by next to nothing, and Bi's in Bi₂Se₃ by over half.", "We haven't compared a gradient at Tl1 and Tl2 with measurement, so the known error doesn't cover it.", "The remaining notes are on the crystal's structure and ground state.", "The gap of a halide in r²SCAN+rVV10 is typically 25 to 35% too narrow, by our tests."], "caution": "Some of these results are doubtful; see the notes after them.", "structure": {"cell": {"a": 13.193, "b": 7.773, "c": 23.323}, "sites": [["Cs", "4c", 0.0346, 0.25, 0.2303], ["Cs", "4c", 0.2273, 0.25, 0.6877], ["Cs", "4c", 0.3799, 0.25, 0.4662], ["Cs", "4c", 0.3833, 0.25, 0.9015], ["Tl", "4c", 0.0565, 0.25, 0.8608], ["Tl", "4c", 0.3966, 0.25, 0.0889], ["Br", "4c", 0.0898, 0.25, 0.3848], ["Br", "4c", 0.1398, 0.25, 0.969], ["Br", "4c", 0.3047, 0.25, 0.1871], ["Br", "4c", 0.472, 0.25, 0.7555], ["Br", "8d", 0.0823, 0.5066, 0.1068], ["Br", "8d", 0.1348, 0.0347, 0.5356], ["Br", "8d", 0.1893, -0.0009, 0.8252]], "relaxed_in": "r²SCAN+rVV10", "starting_structure": "a measured one from the Crystallography Open Database"}, "values": {"sites": {"Cs1": {"Vzz_1e21_V_per_m2": -3.7, "asymmetry": 0.26, "isotope": "133Cs", "quadrupole_coupling_size_MHz": 0.307, "highest_NQR_line_MHz": 0.065}, "Cs2": {"Vzz_1e21_V_per_m2": -5.78, "asymmetry": 0.12, "isotope": "133Cs", "quadrupole_coupling_size_MHz": 0.48, "highest_NQR_line_MHz": 0.103}, "Cs3": {"Vzz_1e21_V_per_m2": 1.93, "asymmetry": 0.29, "isotope": "133Cs", "quadrupole_coupling_size_MHz": 0.16, "highest_NQR_line_MHz": 0.034}, "Cs4": {"Vzz_1e21_V_per_m2": 1.03, "asymmetry": 0.3, "isotope": "133Cs", "quadrupole_coupling_size_MHz": 0.086, "highest_NQR_line_MHz": 0.018}, "Tl1": {"Vzz_1e21_V_per_m2": 8.78, "asymmetry": 0.21}, "Tl2": {"Vzz_1e21_V_per_m2": -6.47, "asymmetry": 0.92}, "Br1": {"Vzz_1e21_V_per_m2": 39.2, "asymmetry": 0.03, "Vzz_axis": "towards a neighbouring Tl", "isotope": "79Br", "quadrupole_coupling_size_MHz": 292, "highest_NQR_line_MHz": 146}, "Br2": {"Vzz_1e21_V_per_m2": 26.8, "asymmetry": 0.02, "Vzz_axis": "towards a neighbouring Tl", "isotope": "79Br", "quadrupole_coupling_size_MHz": 200, "highest_NQR_line_MHz": 100}, "Br3": {"Vzz_1e21_V_per_m2": 42.1, "asymmetry": 0.08, "Vzz_axis": "towards a neighbouring Tl", "isotope": "79Br", "quadrupole_coupling_size_MHz": 314, "highest_NQR_line_MHz": 157}, "Br4": {"Vzz_1e21_V_per_m2": 17.6, "asymmetry": 0.08, "Vzz_axis": "towards a neighbouring Tl", "isotope": "79Br", "quadrupole_coupling_size_MHz": 131, "highest_NQR_line_MHz": 65.6}, "Br5": {"Vzz_1e21_V_per_m2": 29.4, "asymmetry": 0.04, "Vzz_axis": "towards a neighbouring Tl", "isotope": "79Br", "quadrupole_coupling_size_MHz": 219, "highest_NQR_line_MHz": 110}, "Br6": {"Vzz_1e21_V_per_m2": 45.7, "asymmetry": 0.11, "Vzz_axis": "towards a neighbouring Tl", "isotope": "79Br", "quadrupole_coupling_size_MHz": 341, "highest_NQR_line_MHz": 171}, "Br7": {"Vzz_1e21_V_per_m2": 28.8, "asymmetry": 0.01, "Vzz_axis": "towards a neighbouring Tl", "isotope": "79Br", "quadrupole_coupling_size_MHz": 215, "highest_NQR_line_MHz": 108}}}, "ground_state": {"method": "r²SCAN+rVV10", "program": "dft", "energy_above_hull_meV_per_atom": 5, "magnetic_order": "none"}, "notes_on_the_results": {"notes": ["By Löwdin's projections, Br1's p orbital along the axis of Vzz holds 1.54 electrons, and the two across it 1.88 each on average; Br3's p orbital along the axis of Vzz holds 1.52 electrons, and the two across it 1.87 each on average; Br6's p orbital along the axis of Vzz holds 1.51 electrons, and the two across it 1.88 each on average. These counts move charge from anions to cations, so they compare only between sites with like neighbours, and to about 0.03 electron. In our tests such counts followed large changes of a gradient, but not always those of about 10%.", "Where the asymmetry is near 1, Vzz's sign and axis say little."]}, "run_times": {"this_property": ["r²SCAN+rVV10 single point with electric field gradients (64 atoms, 24 k-points): 51 s on 16 vCPUs (AMD EPYC).", "r²SCAN+rVV10 single point (64 atoms, 24 k-points): 98 s on 16 vCPUs (AMD EPYC).", "Together these used 40 vCPU-minutes."]}}